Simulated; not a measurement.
{"formula": "Sc4V2In3N3", "space_group": "C2/c", "property": "relaxed structure and formation energy", "method": {"name": "r²SCAN", "program": "dft", "known_error": "On magnetic metals in our tests, it missed measured formation enthalpies by 0.08 eV per atom and volumes by 2% on average. Its competing phases and elements may have used any of our builds. Put on one zero, their energies agreed within 0.13 meV per atom in nine of ten, but about one magnetic run in fifty ended in another state."}, "notes": ["A learned potential took the relaxation's first steps, and DFT finished it. No distortion of lower symmetry was looked for, except any that an order of spins or orbitals brings, so the crystal may be unstable against one.", "The hull is built from a list of measured and predicted phases of these elements, in the same method. Most of those were relaxed by a learned potential and then loosely by DFT, which in a few left the potential's cell as it was.", "In our tests the cohesive energies of 22 transition metals missed by 0.4 eV per atom on average, and a compound carries its elements' errors in proportion.", "The states at the Fermi level are averaged over about 0.1 eV.", "A label such as Sc1 counts that element's sites, in the structure's order.", "Our list of phases has no other structure of this formula, so none was compared."], "caution": "Some of these results are doubtful; see the notes after them.", "values": {"formation_energy_eV_per_atom": -1.153, "energy_above_hull_meV_per_atom": 72, "cohesive_energy_eV_per_atom": 5.07, "band_gap_eV": 0.0, "states_at_fermi_level_per_eV_per_atom": 0.35, "unenhanced_sommerfeld_coefficient_mJ_per_K2_per_mol_of_atoms": 0.83, "density_g_per_cm3": 5.85, "volume_Å3_per_atom": 15.8, "magnetic_order": "antiferromagnetic", "kind_of_order_is_decided_in_this_method": true, "net_moment_μB_per_formula_unit": 0.0, "dimensions_of_bonding": 3, "is_polar": false, "nearest_neighbours_Å": {"V–N": 2.1, "Sc–N": 2.19, "In–In": 2.99}, "neighbours": {"Sc1 and Sc2": "3 N at 2.19 to 2.20 Å, 4 V at 2.89 to 3.21 Å, 5 Sc at 3.00 to 3.20 Å and 3 In at 3.05 to 3.06 Å", "V": "3 N (1 at 2.10, 1 at 2.11 and 1 at 2.14 Å), 1 V at 2.75 Å, 8 Sc at 2.89 to 3.21 Å and 3 In (1 at 3.06 and 2 at 3.07 Å)", "In1 and In2": "6 In at 2.99 to 3.30 Å, 4 Sc at 3.05 to 3.06 Å and 2 V at 3.06 to 3.07 Å [anticuboctahedron]", "N1": "2 V at 2.14 Å and 4 Sc at 2.19 Å [NV₂Sc₄ octahedron, angles 84 to 96°]", "N2": "2 V at 2.10 and 2.11 Å and 4 Sc (2 at 2.19 and 2 at 2.20 Å) [NV₂Sc₄ octahedron, angles 82 to 96°]"}, "lowest_mixture_of_other_formulas": [{"formula": "ScN", "space_group": "Fm-3m", "share_of_atoms": 0.458, "formation_energy_eV_per_atom": -2.18, "structure_is_from": "the Materials Project"}, {"formula": "ScIn2", "space_group": "Cmmm", "share_of_atoms": 0.188, "formation_energy_eV_per_atom": -0.467, "structure_is_from": "the Materials Project"}, {"formula": "V8N", "space_group": "P4_2/mnm", "share_of_atoms": 0.188, "formation_energy_eV_per_atom": -0.387, "structure_is_from": "the Materials Project"}, {"formula": "ScIn3", "space_group": "Pm-3m", "share_of_atoms": 0.167, "formation_energy_eV_per_atom": -0.396, "structure_is_from": "the Materials Project"}], "energy_above_that_mixture_meV_per_atom": 72}, "structure": {"cell": {"a": 9.569, "b": 5.535, "c": 14.665, "beta": 102.52}, "sites": [["Sc", "8f", 0.1112, 0.0841, 0.0827], ["Sc", "8f", 0.2229, 0.0824, 0.4173], ["V", "8f", 0.0572, 0.4187, 0.9271], ["In", "4e", 0, 0.8952, 0.25], ["In", "8f", 0.1562, 0.4265, 0.25], ["N", "4c", 0.25, 0.25, 0], ["N", "8f", 0.083, 0.2506, 0.5]], "relaxed_in": "r²SCAN", "before_relaxation": {"source": "a calculated one from the Open Quantum Materials Database", "space_group": "C2/c", "cell": {"a": 9.537, "b": 5.534, "c": 14.556, "beta": 102.53}, "sites": [["Sc", "8f", 0.112, 0.0804, 0.084], ["Sc", "8f", 0.2202, 0.0845, 0.416], ["V", "8f", 0.0602, 0.4174, 0.9325], ["In", "4e", 0, 0.8927, 0.25], ["In", "8f", 0.1548, 0.4287, 0.2495], ["N", "4c", 0.25, 0.25, 0], ["N", "8f", 0.0811, 0.2563, 0.5]]}}, "notes_on_the_results": {"notes": ["Through its 3 N, each Sc shares edges with 2 Sc and 1 V, and corners with 5 Sc (Sc–N–Sc 93 to 180°) and 4 V. Through its 3 N, V shares edges with 2 Sc and 1 V, and corners with 8 Sc and 1 V (V–N–V 180°). That count leaves out In.", "The formation energy is relative to hcp Sc (ferromagnetic in r²SCAN, unlike the real metal; the moments lower that metal by about 40 meV per Sc atom), bcc V, tetragonal In and N₂ molecules.", "Only some starts reach its moments, and DFT often gives such a metal moments that the real one lacks, so this one's may not be real."]}, "run_times": {"relaxation_and_ground_state": ["The learned potential PET-OMat, first guess at the structure, which DFT may not use (24 atoms): 9 s on 4 vCPUs (Intel Xeon).", "r²SCAN single point, 24 runs: from 14 s (24 atoms, 30 k-points, spin-polarised) to 1.7 min (48 atoms, 60 k-points, spin-polarised, light settings) on 16 vCPUs, summing to 14 min.", "r²SCAN single point (24 atoms, 24 k-points, spin-polarised): 33 s on 4 vCPUs (Intel Xeon).", "r²SCAN relaxation, 6 runs (24 atoms): from 28 s (120 k-points, 6 steps) to 2.8 min (243 k-points, spin-polarised, 5 steps) on 16 vCPUs, summing to 8.3 min.", "r²SCAN single point with band energies (24 atoms, 243 k-points, bands at 164 k-points, spin-polarised): 2.8 min on 16 vCPUs (Intel Xeon).", "Together these used 6.8 vCPU-hours."]}}